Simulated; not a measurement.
{"formula": "RbHgF5", "space_group": "C2/m", "property": "spin–orbit splittings at the band edges", "method": {"name": "r²SCAN with spin–orbit coupling", "program": "dft", "known_error": "In our tests on 11 semiconductors with no atom heavier than tellurium, r²SCAN's split-off energies were typically 5% under the measured ones (in Carrier and Wei, arXiv:cond-mat/0403409), while its gaps are usually too narrow, and its spin splittings have had only one test against measurement (Sakano et al., arXiv:1205.3005)."}, "notes": ["The bands, and so the gap, were made self-consistent with spin–orbit coupling, with no atom moved.", "The crystal has an inversion, which with time reversal keeps every level twofold, so no band's spins are split.", "Coordinates of k are in the reciprocal axes of the conventional cell.", "The remaining notes are on the crystal's structure and ground state.", "The ground state's two gaps alone don't show whether spin–orbit coupling has inverted the bands."], "caution": "Some of these results are doubtful; see the notes after them.", "values": {"r²SCAN_gap_without_the_coupling_eV": 0.07, "r²SCAN_gap_with_the_coupling_eV": 0.13, "valence_top_at": "Γ", "conduction_bottom_at": "zone-boundary point k = (0, 1, 0)", "valence_spin_splitting_meV": 0, "valence_spin_splitting_coefficient_α_eV_Å": 0, "conduction_spin_splitting_meV": 0, "conduction_spin_splitting_coefficient_α_eV_Å": 0}, "structure": {"cell": {"a": 10.853, "b": 8.692, "c": 7.658, "beta": 135.24}, "sites": [["Rb", "4i", 0.2035, 0, 0.4053], ["Hg", "4e", 0.25, 0.25, 0], ["F", "4i", 0.159, 0, 0.9986], ["F", "8j", 0.0057, 0.2895, 0.7033], ["F", "8j", 0.2119, 0.308, 0.2024]], "relaxed_in": "r²SCAN", "starting_structure": "a calculated one from the Alexandria database"}, "ground_state": {"method": "r²SCAN", "program": "dft", "energy_above_hull_meV_per_atom": 1, "magnetic_order": "none"}, "notes_on_the_results": {"notes": ["In so narrow a gap the coupling may have inverted the bands, which this calculation doesn't check.", "Without the coupling, neither edge is a threefold level that lies clear of the other bands, so no split-off energy is given.", "The remaining notes are on the crystal's structure and ground state.", "In r²SCAN, a gap as narrow as this crystal's is often half the real one, or less."]}, "run_times": {"this_property": ["r²SCAN+SOC single point with band energies (14 atoms, 108 k-points, with a search for the band edges over many further k-points): 26 s on 16 vCPUs (Intel Xeon)."]}}